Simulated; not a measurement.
{"formula": "MnIr2Te6", "space_group": "C2/m", "property": "Bader charges", "method": {"name": "r²SCAN, with Bader's analysis of the density", "program": "our DFT code", "known_error": "In our tests on over 100 crystals, our DFT code's and VASP's mean charges of an element differed by 0.01 e in the median, and by about 0.3 e at most, in perchlorates, where our DFT code's match a calculation with all the electrons."}, "notes": ["Sites are numbered by element in the order of the structure's list, and are given only where an element's atoms differ by 0.05 e or more.", "A Bader charge is not an oxidation state: in a salt it's usually smaller, and in an alloy it also counts how the atoms share the space.", "Our own script averages the atoms' charges, and gives any maximum of the density on a bond between two like atoms of a non-metal or metalloid to those atoms.", "Electrons between the atoms, as in an electride, count as an atom's unless the density has a maximum there.", "The values leave out spin–orbit coupling.", "The remaining notes are on the crystal's structure and ground state.", "r²SCAN can give a metal moments that are too large, or that the real one lacks, and can choose the wrong order."], "values": {"mean_charges_e": {"Mn": 0.83, "Ir": -0.37, "Te": -0.01}, "charges_of_unlike_sites_e": {"Te1": -0.07, "Te2": 0.22, "Te3": -0.19}, "mean_basin_volumes_Å3": {"Mn": 12.8, "Ir": 20.6, "Te": 28.8}}, "structure": {"cell": {"a": 20.125, "b": 4.025, "c": 5.591, "beta": 90.53}, "sites": [["Mn", "2a", 0, 0, 0], ["Ir", "4i", 0.3387, 0, 0.517], ["Te", "4i", 0.121, 0, 0.2091], ["Te", "4i", 0.2178, 0, 0.7271], ["Te", "4i", 0.4532, 0, 0.2894]], "relaxed_in": "r²SCAN", "starting_structure": "a calculated one from the Open Quantum Materials Database"}, "ground_state": {"method": "r²SCAN", "program": "our DFT code", "energy_above_hull_meV_per_atom": 60, "magnetic_order": "ferromagnetic"}, "run_times": {"this_property": ["Our DFT code, r²SCAN single point with Bader charges (9 atoms, 400 k-points, spin-polarised): 49 s on 16 vCPUs (AMD EPYC)."]}}